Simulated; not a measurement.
{"formula": "Li4UO5", "space_group": "I4/m", "property": "orbital make-up of the electronic states", "method": {"name": "r²SCAN, with Löwdin's projections of the states", "program": "our DFT code", "known_error": "In our tests on 61 crystals, our DFT code and VASP agreed within 0.05 eV on a centre and 1 point on a share nine times in ten, but another choice of orbitals often changes a share by 10 to 60% of itself, and typically moves a centre by 0.1 eV, or by 0.3 for an early metal's d and 0.7 for a metal's p."}, "notes": ["Our DFT code projects the states on free atoms' orbitals, made orthogonal by Löwdin's method, and our own script averages over energy, so counts and shares are approximate.", "A shell's centre is the mean energy of the middle 80% of its filled states, over all its element's atoms, and its marks are the means around their 10% and 90% points. Its count includes its share of the bonds, so a formally empty shell has one too.", "What a shell has below the lowest energy that is counted, as in the 2s bands of N, O and F, is left out, so its count can be short.", "Energies are from the valence-band top, and states are counted down to −12 eV. A shell may have gaps between its marks, so its centre is a mean and needn't be a level. Weight in a distant band can pull a mark far out, and the centre too.", "In reality the 5f states of U are much changed by spin–orbit coupling and by correlation, which are left out, so their figures are only a rough guide.", "The shares of the highest filled and the lowest empty state are means over any states that are degenerate with them. Those within 0.3 eV can differ, since a flatter band nearby can outweigh that state.", "The rest of the states lies in shells that aren't named, such as most elements' outer s, or in no orbital, as between the atoms. Most metals' empty p shells aren't projected on, so their neighbours' counts and shares take in part of that weight.", "The d shell of U is wide enough to take in part of the neighbours' states, so its weight in the filled states can be too high.", "The remaining notes are on the crystal's structure and ground state.", "Where empty 5f levels set the gap, that in r²SCAN can be far narrower than a hybrid functional's, and we haven't tested it against measurement.", "With spin–orbit coupling a gap in r²SCAN is usually too narrow, so it needn't be nearer the real one than the gap without."], "caution": "The crystal's structure or ground state is in some doubt; see the notes after the results.", "structure": {"cell": {"a": 6.689, "c": 4.44}, "sites": [["Li", "8h", 0.1854, 0.4191, 0], ["U", "2a", 0, 0, 0], ["O", "2b", 0, 0, 0.5], ["O", "8h", 0.0868, 0.7112, 0]], "relaxed_in": "r²SCAN", "starting_structure": "a calculated one from the Materials Project"}, "values": {"filled_shells": {"U 6d": {"electrons_per_atom": 1.8, "centre_eV": -3.43, "lower_mark_eV": -4.1, "upper_mark_eV": -2.2}, "U 5f": {"electrons_per_atom": 2.5, "centre_eV": -1.83, "lower_mark_eV": -3.1, "upper_mark_eV": -0.4}, "O 2p": {"electrons_per_atom": 4.8, "centre_eV": -2.1, "lower_mark_eV": -3.7, "upper_mark_eV": -0.5}}, "shares_within_0.3_eV_of_the_valence_band_top_percent": {"O 2p": 81, "U 5f": 10, "the rest": 8}, "shares_within_0.3_eV_of_the_conduction_band_bottom_percent": {"U 5f": 99}, "shares_of_the_highest_filled_state_percent": {"O 2p": 84, "U 5f": 7, "the rest": 9}, "shares_of_the_lowest_empty_state_percent": {"U 5f": 100}}, "ground_state": {"method": "r²SCAN", "program": "our DFT code", "energy_above_hull_meV_per_atom": 0, "magnetic_order": "none"}, "notes_on_the_results": {"notes": ["The remaining notes are on the crystal's structure and ground state.", "Learned potentials relaxed some other structures of this formula and put them higher, and DFT didn't calculate them, so one may still be lower."]}, "run_times": {"this_property": ["Our DFT code, r²SCAN single point with density of states (10 atoms, 7×7×7 k-mesh, 15×15×15 k-mesh for the density of states): 12 s on 16 vCPUs (AMD EPYC)."]}}